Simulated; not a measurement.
{"formula": "Sr8MgZn2", "space_group": "C2/m", "property": "magnetic moments under pressure", "method": {"name": "r²SCAN, from cells of slightly less and more volume with the shape and atoms relaxed, at 0 K", "program": "dft", "known_error": "In our tests of r²SCAN on three strongly magnetic metals, the net moment's fall with pressure was within 12% of the measured one in two of them, but three times too small in YFe₂, and in 29 crystals whose d ln m/d ln V was 1 or more, another meta-GGA found no magnetic order in half, and typically differed by a factor of two in the rest."}, "notes": ["The remaining notes are on the crystal's structure and ground state.", "r²SCAN can give a metal moments that are too large, or that the real one lacks, and can choose the wrong order."], "caution": "Some of these results are doubtful; see the notes after them.", "values": {"log_moment_slope_with_log_volume": 0.84, "hydrostatic_bulk_modulus_GPa": 15.7}, "structure": {"cell": {"a": 10.31, "b": 15.125, "c": 6.317, "beta": 104.47}, "sites": [["Sr", "4g", 0, 0.2439, 0], ["Sr", "4i", 0.377, 0, 0.2003], ["Sr", "8j", 0.1951, 0.1309, 0.5882], ["Mg", "2a", 0, 0, 0], ["Zn", "4h", 0, 0.3158, 0.5]], "relaxed_in": "r²SCAN", "starting_structure": "a calculated one from the Alexandria database"}, "ground_state": {"method": "r²SCAN", "program": "dft", "energy_above_hull_meV_per_atom": 63, "magnetic_order": "antiferromagnetic"}, "notes_on_the_results": {"notes": ["With 2% less and more volume (steps of 0.02 in ln V), and the shape and atoms relaxed, in the same magnetic order, the pressure changes by +0.33 and −0.30 GPa, which is a bulk modulus of 15.7 GPa. Each 1% of volume changes a by 0.33%, b by 0.32% and c by 0.34%, and the angles too.", "The integral of the spin density's size, which is 0.30 μB per atom, changes by −1.73% when squeezed and by +1.61% when stretched, so d ln m/d ln V is 0.84.", "In this method a strain lowers the structure's energy, so it is mechanically unstable, and these results are for it with its symmetry kept."]}, "run_times": {"this_property": ["r²SCAN relaxation in a fixed cell, 7 runs (22 atoms, 96 k-points, spin-polarised): from 2.0 min to 6.3 min (both of those: 3 steps) on 16 vCPUs, summing to 32 min."]}}